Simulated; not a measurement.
{"formula": "CeNiC2", "space_group": "Amm2", "property": "the elastic constants, and the bulk, shear and Young's moduli", "method": {"name": "small strains, starting from the crystal as relaxed in vdW-DF2", "program": "VASP 6.6.1", "run_in": "vdW-DF2", "as_run": ["VASP strained the relaxed crystal, in vdW-DF2."], "in_general": "The cell is strained slightly along each independent direction, its atoms are relaxed, and the elastic constants are read from the stresses, in the ground state's own method and magnetic order. The moduli are Hill's means for a dense polycrystal at 0 K. They say how a perfect crystal gives at first, and nothing of when it yields or breaks. Our DFT code, VASP or ABINIT gives the forces and stresses, and our own scripts fit the constants to them. Outside our DFT code they also relax the atoms, and they correct VASP's stress for its cutoff."}, "notes": ["VASP strained the relaxed crystal, in vdW-DF2."], "values": {"bulk_modulus_in_GPa": null, "shear_modulus_in_GPa": null, "Young's_modulus_in_GPa": null}, "structure": {"cell": {"a": 3.975, "b": 4.628, "c": 6.302}, "sites": [["Ce", "2a", 0, 0, 0], ["Ni", "2b", 0.5, 0, 0.3861], ["C", "4e", 0.5, 0.1464, 0.6979]], "relaxed_in": "vdW-DF2", "starting_structure": "a calculated one from the Materials Project"}, "notes_on_the_results": {"notes": ["Stiffness: no result. A strained cell's calculation didn't finish."]}, "run_times": {"this_calculation": ["The learned potential PET-OMat, finite-difference Hessian to precondition DFT's relaxation, 3 runs (4 atoms): 10 to 11 s each on 4 vCPUs (AMD EPYC), summing to 31 s.", "VASP, vdW-DF2 relaxation in a fixed cell for the elastic constants, unfinished (4 atoms, 19×19×19 k-mesh, spin-polarised): 6.0 h on 16 vCPUs (AMD EPYC).", "Together these used 96 vCPU-hours."]}}